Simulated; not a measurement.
{"formula": "La5Ga2Bi2", "space_group": "Cmce", "property": "plasma frequency and Fermi velocity", "method": {"name": "r²SCAN+rVV10", "program": "The DFT code and BoltzTraP2 26.3.1", "known_error": "In our tests on 28 metals, its plasma frequencies missed the measured ones by 13% in the median and were mostly too high, most of all in the magnets Fe and FeSn, at 1.7 and 2.6 times the measured."}, "notes": ["BoltzTraP2 interpolated the bands from 1128 irreducible k-points. The sums over the Fermi surface are at 300 K, without spin–orbit coupling. The plasma frequency is Drude's, unscreened. All electrons are taken to have one mean free path λ, which isn't calculated. Correlations that make electrons heavier are left out.", "These are the figures of the magnetic order that is given, and can change much with that order.", "The remaining notes are on the crystal's structure and ground state.", "r²SCAN+rVV10 can give a metal moments that are too large, or that the real one lacks, and can choose the wrong order."], "values": {"plasma_frequency_eV": 1.01, "rms_fermi_velocity_1e5_m_per_s": 1.62, "resistivity_times_mean_free_path_1e-16_ohm_m2": 88.4, "lowest_plasma_frequency_eV": 0.85, "highest_plasma_frequency_eV": 1.12, "resistivity_times_mean_free_path_along_best_axis_1e-16_ohm_m2": 74.5, "resistivity_times_mean_free_path_along_worst_axis_1e-16_ohm_m2": 110, "spin_polarisation_of_current_percent": 39}, "structure": {"cell": {"a": 16.253, "b": 8.455, "c": 8.452}, "sites": [["La", "4a", 0, 0, 0], ["La", "16g", 0.1302, 0.1736, 0.3291], ["Ga", "8f", 0, 0.1176, 0.6167], ["Bi", "8d", 0.2065, 0, 0]], "relaxed_in": "r²SCAN+rVV10", "starting_structure": "a calculated one from the Alexandria database"}, "ground_state": {"method": "r²SCAN+rVV10", "program": "dft", "energy_above_hull_meV_per_atom": 15, "magnetic_order": "ferromagnetic"}, "notes_on_the_results": {"notes": ["The plasma frequency is 1.12 eV along c, 1.04 along b and 0.85 along a, with a root mean square of 1.01.", "The resistivity times λ is 74.5 × 10⁻¹⁶ Ω m² along c, 87.5 along b and 110 along a, with a harmonic mean of 88.4.", "The mean plasma frequency is 0.84 eV for the majority spin and 0.56 eV for the minority spin, which add in squares. In these sums the two spins have 0.43 and 0.05 states per eV and atom, with root-mean-square velocities of 1.42 and 2.73 × 10⁵ m/s. With one relaxation time, the current's spin polarisation is 39%, in favour of the majority spin."]}, "run_times": {"this_property": ["r²SCAN+rVV10 single point with band energies, 10 runs (18 atoms, 144 k-points, spin-polarised): from 43 s (bands at 32 k-points) to 4.0 min (bands at 564 k-points) on 16 vCPUs, summing to 26 min.", "BoltzTraP2, band interpolation and Boltzmann transport, 5 runs (18 atoms, 21 bands): from 4 s (32 irreducible k-points) to 12 s (1,128 irreducible k-points) on 4 vCPUs (AMD EPYC), summing to 35 s.", "Together these used 6.9 vCPU-hours."]}}